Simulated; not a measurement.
{"formula": "Er3Ir3Ga8", "space_group": "Immm", "property": "electron–phonon coupling and superconductivity", "method": {"name": "Harmonic phonons and their coupling to the electrons by linear response in r²SCAN, without spin–orbit coupling, and then the isotropic Eliashberg equations, with an assumed μ* of 0.13, the conventional value (arXiv:cond-mat/9604124), which we take at the phonons' root mean square energy", "program": "our DFT code", "known_error": "In our tests on 39 superconductors it gave 0.3 to 5.5 times the measured transition temperature, and typically 1.3 times, on 20 its λ was typically 1.5 times the value inferred from experiment, and a few metals that hardly superconduct, or don't, got transitions of up to 12 K, but no crystal in those tests has 4f moments."}, "notes": ["The mesh of phonons stands for a supercell 12 Å wide. The electrons' smearing of 0.4 eV, with which the phonons were calculated, can hide a weak charge-density wave. For the sums over the Fermi surface, the phonons and their coupling were interpolated onto a much denser mesh.", "The 4f moments of Er, which would break the pairs and could remove any transition, are left out. Spin–orbit coupling is left out, which may matter with Ir.", "Our own script gets the gap at 0 K, which is Δ and not 2Δ, from the isotropic transition by Mitrović's fit, the coherence length from that gap, and the penetration depth from λ and the plasma energy, as means over directions for a crystal without defects.", "The remaining notes are on the crystal's structure and ground state.", "Er is calculated as trivalent, with its 4f electrons held in the core, so their moment and levels are left out. Its PAW file is pslibrary's, regenerated with an added f projector that was set by agreement with VASP.", "The ground state's values with spin–orbit coupling are our DFT code's without it, plus the changes that VASP finds in r²SCAN, since our DFT code can't add it with our PAW files that hold 4f electrons in the core."], "structure": {"cell": {"a": 4.147, "b": 9.72, "c": 12.242}, "sites": [["Er", "2a", 0, 0, 0], ["Er", "4i", 0, 0, 0.3321], ["Ir", "2d", 0.5, 0, 0.5], ["Ir", "4h", 0, 0.2226, 0.5], ["Ga", "8l", 0, 0.2843, 0.1236], ["Ga", "8l", 0, 0.3709, 0.3292]], "relaxed_in": "r²SCAN", "starting_structure": "a calculated one from the Materials Project"}, "values": {"electron_phonon_coupling_lambda": 0.49, "lambda_by_the_element_that_moves": {"Er": 0.15, "Ir": 0.12, "Ga": 0.22}, "three_lowest_branches_share_of_lambda_percent": 15, "most_strongly_coupled_share_of_the_zone_that_gives_half_of_lambda_percent": 45, "superconducting_temperature_without_4f_moments_K": 0.9, "superconducting_temperature_at_other_mu_star_without_4f_moments_K": {"0.10": 1.6, "0.16": 0.45}, "superconducting_temperature_anisotropic_without_4f_moments_K": 1.0, "superconducting_temperature_by_mcmillans_formula_without_4f_moments_K": 1.0, "superconducting_temperature_by_allen_and_dynes_formula_without_4f_moments_K": 1.0, "superconducting_gap_without_4f_moments_meV": 0.14, "gap_spread_without_4f_moments_percent": 45, "london_penetration_depth_without_4f_moments_nm": 81, "coherence_length_without_4f_moments_nm": 380, "sommerfeld_coefficient_with_phonon_enhancement_mJ_per_K2_per_mol_of_formula_units": 22, "states_of_both_spins_at_fermi_level_per_eV_per_atom": 0.44, "plasma_energy_eV": 3.0, "root_mean_square_fermi_speed_1e6_m_per_s": 0.37, "coupling_weighted_logarithmic_mean_phonon_energy_meV": 13, "coupling_weighted_root_mean_square_phonon_energy_meV": 16, "lambda_times_mean_square_phonon_energy_meV2": 120, "phonon_energy_below_which_half_of_lambda_lies_meV": 12, "highest_phonon_energy_meV": 32}, "ground_state": {"method": "r²SCAN", "program": "our DFT code", "energy_above_hull_meV_per_atom": 62, "magnetic_order_without_4f_moments": "none"}, "notes_on_the_results": {"notes": ["The anisotropic transition temperature is from equations that let the gap vary over the Fermi surface, and follow the density of states away from the Fermi level. At a quarter of that temperature, the middle 90% of the states at the Fermi level have gaps of 0.12 to 0.19 meV, a spread of 45% of their mean.", "With an eighth of the points on the mesh for the Fermi surface, λ comes out within 1%, and the transition within 0.1 K. The full mesh's density of states is within 3% of the converged one. The phonons' own mesh wasn't refined. The phonons were calculated directly at none of the wavevectors that would double the primitive cell, so an instability there could be missed."]}, "run_times": {"this_property": ["Our DFT code, r²SCAN single point (14 atoms, 40 k-points): 11 s on 4 vCPUs (Intel Xeon).", "Our DFT code, r²SCAN single point (14 atoms, 375 k-points): 13 s on 16 vCPUs (Intel Xeon).", "Our DFT code, r²SCAN relaxation (14 atoms, 160 k-points, 2 steps): 20 s on 16 vCPUs (AMD EPYC).", "Our DFT code, r²SCAN DFPT electron–phonon coupling with its ground state, Boltzmann resistivity and Eliashberg equations (14 atoms, 243 k-points, 9-point q-mesh, 4,608-point fine k- and q-mesh): 3.4 h on 60 vCPUs (Intel Xeon).", "Together these used 203 vCPU-hours."]}}